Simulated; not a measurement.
{"series": "CH3OH* → CH3* + OH* on Rh(111)", "what_changes": "the layer that covers the face", "about": "These values are gathered from the members' own records, and the series may have further members that aren't given here. A pair of members is compared in the methods that have both. The methods disagree on it if two put it in opposite orders, each by more than any stated margin, and it's otherwise too close to tell if one is within that margin. Signs are counted likewise. A percentage is null where the mean size is within the margin. Agreement between methods doesn't show that they're right.", "quantities": [{"quantity": "the top above the free molecule, in eV", "methods_and_checks": ["Plane-wave PAW DFT. rev-vdW-DF2 made the structures and vibrations, from starts that learned potentials proposed, and r²SCAN+rVV10, optB88-vdW and RPBE are single points on those structures. optB88-vdW is close kin to rev-vdW-DF2, so their agreement shows little. RPBE has no dispersion, so it binds large fragments too weakly, to the slab and to each other. A star marks what is adsorbed. Energies are electronic, with no zero-point energy unless they say so. PET-MAD ran with D3 dispersion. A covered cell keeps its whole layer, and no barrier to getting through that is counted. Against 15 barriers of small molecules on Ru, Rh, Ir and NiAl, derived from measurements (three are those of functionals that match molecular beams, one of them RPBE), the mean absolute error was 0.41 eV (46% of the mean size) in rev-vdW-DF2, 0.50 (55%) in r²SCAN+rVV10, 0.35 (39%) in optB88-vdW and 0.16 (18%) in RPBE. On average rev-vdW-DF2 put the 7 from the gas 0.56 eV (77%) too low, the 5 splittings on the surface 0.29 eV (31%) too low and the 3 recombinations 0.28 eV (22%) too high. In rev-vdW-DF2, 29 differences between them of over 0.2 eV (0.87 on average) were 58% off, and 86% had the right sign. So rev-vdW-DF2 missed our pass mark (0.2 eV and 25%, with differences under 50% off and 85% right in sign). RPBE met it. Trends between faces are barely tested. No measured case had a halogen, a precursor or a large ligand, or was on Mo or a silicide. That check is of clean faces. Among spectators only two values were checked, water's binding among O on Ru and CO's barrier to burning among O on Rh (with 0.44 of a layer, against the measured 0.5), and the mean absolute error was 0.18 eV (20% of the mean size) in rev-vdW-DF2, 0.33 (37%) in r²SCAN+rVV10, 0.18 (21%) in optB88-vdW and 0.27 (30%) in RPBE. These are too few for a pass."], "members": [{"member": "none", "rev-vdW-DF2": 1.17, "r²SCAN+rVV10": 1.1, "optB88-vdW": 1.13, "RPBE": 1.96}, {"member": "acac*, 2 in the cell, or 1.3 a nm² (acac is acetylacetonate, C5H7O2)", "rev-vdW-DF2": 1.1, "r²SCAN+rVV10": 1.03, "optB88-vdW": 1.04, "RPBE": 2.02}, {"member": "hfac*, 2 in the cell, or 1.3 a nm² (hfac is hexafluoroacetylacetonate, C5HO2F6)", "note": "Its own record lists doubts.", "rev-vdW-DF2": 1.0, "r²SCAN+rVV10": 0.92, "optB88-vdW": 0.93, "RPBE": 1.83}, {"member": "(Cp)*, 3 in the cell, or 1.9 a nm² (Cp is cyclopentadienyl, C5H5)", "note": "Its own record lists doubts.", "rev-vdW-DF2": 1.44, "r²SCAN+rVV10": 1.39, "optB88-vdW": 1.37, "RPBE": 2.32}, {"member": "(EtCp)*, 3 in the cell, or 1.9 a nm² (EtCp is ethylcyclopentadienyl, C7H9)", "rev-vdW-DF2": 1.48, "r²SCAN+rVV10": 1.45, "optB88-vdW": 1.4, "RPBE": 2.34}, {"member": "(MeCp)*, 3 in the cell, or 1.9 a nm² (MeCp is methylcyclopentadienyl, C6H7)", "rev-vdW-DF2": 1.44, "r²SCAN+rVV10": 1.38, "optB88-vdW": 1.37, "RPBE": 2.44}, {"member": "acac*, 3 in the cell, or 1.9 a nm² (acac is acetylacetonate, C5H7O2)", "rev-vdW-DF2": 0.89, "r²SCAN+rVV10": 0.79, "optB88-vdW": 0.8, "RPBE": 1.98}, {"member": "Me-amd*, 4 in the cell, or 2.5 a nm² (Me-amd is N,N'-dimethylacetamidinate, C4H9N2)", "note": "Its own record lists doubts.", "rev-vdW-DF2": 1.19, "r²SCAN+rVV10": 1.13, "optB88-vdW": 1.08, "RPBE": 2.3}, {"member": "CH2CHCH2*, 3 in the cell, or 3.0 a nm²", "note": "Its own record lists doubts.", "rev-vdW-DF2": 1.47, "r²SCAN+rVV10": 1.4, "optB88-vdW": 1.41, "RPBE": 2.58}, {"member": "PF3*, 3 in the cell, or 3.0 a nm²", "rev-vdW-DF2": 1.04, "r²SCAN+rVV10": 0.98, "optB88-vdW": 0.96, "RPBE": 1.92}, {"member": "CO*, 6 in the cell, or 6.0 a nm²", "rev-vdW-DF2": 0.56, "r²SCAN+rVV10": 0.42, "optB88-vdW": 0.54, "RPBE": 1.59}, {"member": "Cl*, 6 in the cell, or 6.0 a nm²", "rev-vdW-DF2": 1.09, "r²SCAN+rVV10": 1.01, "optB88-vdW": 1.04, "RPBE": 2.11}, {"member": "CO*, 10 in the cell, or 9.9 a nm²", "note": "Its own record lists doubts.", "rev-vdW-DF2": 1.39, "r²SCAN+rVV10": 1.19, "optB88-vdW": 1.28, "RPBE": 2.78}, {"member": "F*, 12 in the cell, or 11.9 a nm²", "rev-vdW-DF2": 1.54, "r²SCAN+rVV10": 1.47, "optB88-vdW": 1.43, "RPBE": 2.73}, {"member": "O*, 12 in the cell, or 11.9 a nm²", "rev-vdW-DF2": 1.73, "r²SCAN+rVV10": 1.57, "optB88-vdW": 1.61, "RPBE": 2.64}], "agreement": {"margin": 0.05, "all methods but RPBE": {"on_each_member's_sign": {"agree": 15, "disagree": 0}, "on_each_pair's_order": {"agree": 88, "disagree": 0, "too_close_to_tell": 17}}, "all methods": {"on_each_member's_sign": {"agree": 15, "disagree": 0}, "on_each_pair's_order": {"agree": 74, "disagree": 11, "too_close_to_tell": 20}}, "r²SCAN+rVV10 against rev-vdW-DF2": {"on_each_member's_sign": {"agree": 15, "disagree": 0}, "on_each_pair's_order": {"agree": 91, "disagree": 0, "too_close_to_tell": 14}, "mean_difference": -0.0867, "mean_absolute_difference_as_percent_of_the_mean_size": 7.0, "mean_absolute_difference_in_changes_between_members_as_percent_of_their_mean_size": 13.7}, "optB88-vdW against rev-vdW-DF2": {"on_each_member's_sign": {"agree": 15, "disagree": 0}, "on_each_pair's_order": {"agree": 89, "disagree": 0, "too_close_to_tell": 16}, "mean_difference": -0.076, "mean_absolute_difference_as_percent_of_the_mean_size": 6.2, "mean_absolute_difference_in_changes_between_members_as_percent_of_their_mean_size": 9.6}, "RPBE against rev-vdW-DF2": {"on_each_member's_sign": {"agree": 15, "disagree": 0}, "on_each_pair's_order": {"agree": 79, "disagree": 8, "too_close_to_tell": 18}, "mean_difference": 1.0, "mean_absolute_difference_as_percent_of_the_mean_size": 81.0, "mean_absolute_difference_in_changes_between_members_as_percent_of_their_mean_size": 52.3}}}]}